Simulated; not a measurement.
{"formula": "Ca2RhIn", "space_group": "Cm", "property": "electric field gradients and quadrupole couplings", "method": {"name": "r²SCAN+rVV10", "program": "dft", "known_error": "In our tests on 74 crystals, 83 quadrupole couplings of various elements lay typically 10% from the measured ones, and within 25% four times in five, though small ones can be far off."}, "notes": ["The gradients are for atoms at rest. Vzz is the tensor's principal value of largest size. A coupling is the size of eQVzz/h, for the isotope's tabulated quadrupole moment Q (Stone, IAEA, INDC(NDS)-0833, 2021). A site's number counts its element's sites in the structure's order.", "Spin–orbit coupling is left out, which can move the gradients at and beside In. In our tests it moved some heavy elements' by next to nothing, and Bi's in Bi₂Se₃ by over half."], "caution": "Some of these results are doubtful; see the notes after them.", "structure": {"cell": {"a": 8.992, "b": 4.189, "c": 6.2, "beta": 115.72}, "sites": [["Ca", "2a", 0, 0, 0], ["Ca", "2a", 0.1786, 0, 0.609], ["Rh", "2a", 0.4682, 0, 0.2935], ["In", "2a", 0.7811, 0, 0.304]], "relaxed_in": "r²SCAN+rVV10", "starting_structure": "a guess, made by putting other elements into a known structure and scaling its cell"}, "values": {"sites": {"Ca1": {"Vzz_1e21_V_per_m2": -2.15, "asymmetry": 0.35, "isotope": "43Ca", "quadrupole_coupling_size_MHz": 2.12, "highest_NQR_line_MHz": 0.449}, "Ca2": {"Vzz_1e21_V_per_m2": 2.01, "asymmetry": 0.66, "isotope": "43Ca", "quadrupole_coupling_size_MHz": 1.99, "highest_NQR_line_MHz": 0.406}, "Rh": {"Vzz_1e21_V_per_m2": -7.6, "asymmetry": 0.03}, "In": {"Vzz_1e21_V_per_m2": -15.1, "asymmetry": 0.9, "Vzz_axis": "along a (towards a neighbouring Rh)", "isotope": "115In", "quadrupole_coupling_size_MHz": 281, "highest_NQR_line_MHz": 43.6}}}, "ground_state": {"method": "r²SCAN+rVV10", "program": "dft", "energy_above_hull_meV_per_atom": 154, "magnetic_order": "none"}, "notes_on_the_results": {"notes": ["By Löwdin's projections, In's p orbital along the axis of Vzz holds 0.87 electrons, and the two across it 0.82 each on average. These counts move charge from anions to cations, so they compare only between sites with like neighbours, and to about 0.03 electron. In our tests an imbalance of under 0.2 electron followed the gradient poorly.", "At Ca1, Ca2 and Rh, a coarser mesh of k-points may change the gradient by up to a quarter, or by 0.04 × 10²¹ V/m² where it is small.", "Where the asymmetry is near 1, Vzz's sign and axis say little.", "The remaining notes are on the crystal's structure and ground state.", "The crystal's relaxation moved far from the starting structure.", "The crystal's strongest bonds, judged by their lengths, formed layers before its relaxation, and now form a three-dimensional network."]}, "run_times": {"this_property": ["r²SCAN+rVV10 single point with electric field gradients, 2 runs (4 atoms): 25 s (3,900 k-points) and 55 s (10,584 k-points) on 16 vCPUs (AMD EPYC).", "r²SCAN+rVV10 single point (4 atoms, 2,304 k-points): 26 s on 16 vCPUs (AMD EPYC).", "Together these used 28 vCPU-minutes."]}}